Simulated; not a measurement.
{"fragment": "W(CH3)5", "formula": "WC5H15", "face": "tetragonal WSi₂(112)", "about": "Part of a network of reactions for the thermal atomic layer deposition of WSi2 on itself. The slab was cut from the crystal at rev-vdW-DF2's lattice (a = 3.226, c = 7.858 Å), and is 8.4 Å thick, with its lowest 57% of atoms held and Si outermost. In rev-vdW-DF2 it had the lowest surface energy of 19 endings of 9 low-index faces that aren't polar, each in its smallest cell, at chemical potentials midway between those of the film's equilibria with its two neighbouring solids. In rev-vdW-DF2's tests of this slab with Cl, CO and an adatom, a finer k-mesh than the energies' moved an energy of adsorption by up to 0.005 eV (0.3%), a wider cell (where the site was the same) by 0.04 eV (2.4%), and more held layers by 0.09 eV (5.5%), where the percentages are of those energies' mean size. Its outer atoms shift off their symmetric places, in patterns that lie within 0.02 eV a cell of one another. The film is taken to be this form of the crystal, though it may grow in another, or be amorphous.", "method": "Plane-wave PAW DFT. rev-vdW-DF2 made the structures and vibrations, from starts that learned potentials proposed, and r²SCAN+rVV10, optB88-vdW and RPBE are single points on those structures. optB88-vdW is close kin to rev-vdW-DF2, so their agreement shows little, and RPBE has no dispersion, so it binds large fragments too weakly. A star marks what is adsorbed. Each fragment is alone in its cell on a clean face, where a film that grows is crowded and rough. Energies are electronic, with no zero-point energy unless they say so. The slab is W24Si60, with its lowest 48 atoms held, in a cell of 1.24 nm² by 25 Å, with a dipole correction. Its k-mesh is 2×2 shifted for structures and 3×3 for energies, which are extrapolated from a Gaussian smearing of 0.2 eV. Each energy had a search for lower electronic states. rev-vdW-DF2's also tested for a magnet, and the other methods have spin only where it found one. Free molecules and solids were relaxed in rev-vdW-DF2 too, in cells and meshes of their own, and each method has one cutoff for them and the slab. Atoms count as bonded within 1.22 times the sum of their covalent radii plus 0.1 Å, and hollows of different stacking aren't told apart. Wavenumbers are with the slab held still, so by the reduced mass the stretch of a bond to one of its atoms is too low, by up to about half where that atom is much the lighter.", "search": "The learned potential PET-MAD relaxed 112 starts, which were made by docking it at random sites. It then tried 96 changes to the lowest. Another learned potential relaxed 144 more starts. DFT relaxed 3 of the proposed structures.", "known_errors": ["Against 9 binding energies of H, O and small molecules on Ru, Rh and Ir, derived from measurements, the mean absolute error was 0.33 eV (29% of the mean size) in rev-vdW-DF2, 0.49 (43%) in r²SCAN+rVV10, 0.33 (29%) in optB88-vdW and 0.29 (25%) in RPBE. In rev-vdW-DF2, all of them were too strong. RPBE's error is mostly that of NH₃ and two alkanes, which it binds too weakly or not at all. In rev-vdW-DF2, 7 differences between them of over 0.2 eV (0.61 on average) were 25% off, and 100% had the right sign. So rev-vdW-DF2 missed our pass mark (0.2 eV and 25%, with differences under 50% off and 85% right in sign). Trends between faces are barely tested. No measured case had a halogen, a precursor or a large ligand, or was on Mo or a compound.", "In all 26 whole reactions that were checked against tabulated enthalpies (of metal halides, carbonyls and RuO₄), all four methods put the way from the gaseous precursor to the film too far uphill, by a mean 1.6 to 1.9 eV a molecule (47% to 57% of the mean size). Their spread doesn't show this error, and how it's shared among the steps is unknown.", "A random 75 early fragments were searched again, about three times as hard and from another seed. In rev-vdW-DF2 that found a state over 0.1 eV lower (3% of a mean formation energy) in 6 of them, by at most 0.8 eV. The larger ones among them had had about 50 to 65 starts on PET-MAD, where later ones have 112."], "first_starts_that_became_something_else_on_PET-MAD": {"W(CH3)4* + CH3*": 40, "W(CH3)3* + 2 CH3*": 20, "W(CH3)2* + 3 CH3*": 7, "W(CH2)(CH3)2* + CH4* + CH3*": 1}, "formation_energy_eV": {"reaction": "W(solid) + 5 CH4(g) → W(CH3)5* + 2.5 H2(g)", "rev-vdW-DF2": 5.05, "r²SCAN+rVV10": 5.17, "optB88-vdW": 4.96, "RPBE": 7.04, "range": "2.08 eV, 37% of their mean size (0.21 eV without RPBE)", "signs": "agree"}, "in_rev-vdW-DF2": {"bonded": "W to 3 Si and 1 W; C to 1 Si (×2)", "bonds_to_the_slab_Å": {"W1–W(s)": [2.69], "W1–Si(s)": [2.76, 2.76, 2.79], "C10–Si(s)": [1.9], "C14–Si(s)": [1.94]}, "own_bonds_Å": {"W1–C2": 2.39, "W1–C6": 2.22, "W1–C10": 2.44, "W1–H11": 1.94, "C10–H11": 1.17, "W1–C14": 2.57, "W1–H15": 2.09, "W1–C18": 2.23}, "bader_charge_e": -1.05, "bader_charges_e": {"W1": 1.3, "C2": -0.28, "C6": -0.32, "C10": -0.82, "C14": -0.72, "C18": -0.34}, "work_function_eV": {"clean": 4.63, "with_it": 4.34}, "d_band_centre_of_the_bonded_atoms_when_clean_eV": -0.31, "largest_move_of_a_slab_atom_Å": 0.34, "poses_and_their_eV_above_it_on_the_structures_mesh": [["W to 3 Si and 1 W; C to 1 Si (×2)", 0.0], ["W to 2 Si; C to 1 Si", 0.27]], "structure_Å": "W1 0.00 0.00 1.49; C2 -0.13 0.53 3.82; H3 0.84 0.44 4.34; H4 -0.55 1.53 4.00; H5 -0.81 -0.20 4.28; C6 -2.04 0.70 2.03; H7 -2.11 1.77 2.27; H8 -2.45 0.15 2.90; H9 -2.71 0.49 1.18; C10 1.88 1.52 1.88; H11 1.01 1.22 2.60; H12 1.80 2.61 1.90; H13 2.76 1.17 2.44; C14 -1.34 -2.11 2.06; H15 -0.88 -1.39 2.78; H16 -2.41 -2.11 2.32; H17 -0.86 -3.07 2.34; C18 1.49 -1.37 2.41; H19 2.51 -0.96 2.44; H20 1.54 -2.31 1.83; H21 1.23 -1.65 3.44; W(s) 0.21 -0.40 -1.16; Si(s) -0.67 1.98 -0.30; Si(s) 2.16 1.05 0.06; Si(s) -1.26 -2.04 0.13"}, "run_times": ["a search for a fragment's poses with the learned potential PET-MAD (105 atoms): 1,072 s on 16 vCPUs (AMD EPYC).", "relaxations with a learned potential, and not DFT (105 atoms): 35 s on one shared H100.", "rev-vdW-DF2 relaxation of a slab, 4 runs (84 to 105 atoms): 26 to 620 s each on 16 vCPUs (AMD EPYC).", "rev-vdW-DF2 single point on a slab, with a search for lower electronic states, 3 runs (84 to 105 atoms): 16 to 268 s each on 16 vCPUs (AMD EPYC).", "r²SCAN+rVV10 single point on a slab, with a search for lower electronic states, 2 runs (84 to 105 atoms): 82 to 189 s each on 16 vCPUs (AMD EPYC).", "optB88-vdW single point on a slab, with a search for lower electronic states, 2 runs (84 to 105 atoms): 29 to 49 s each on 16 vCPUs (AMD EPYC).", "RPBE single point on a slab, with a search for lower electronic states, 2 runs (84 to 105 atoms): 19 to 55 s each on 16 vCPUs (AMD EPYC).", "rev-vdW-DF2 force constants of an adsorbate by finite differences in the DFT code, 4 runs (105 atoms): 456 to 642 s each on 16 vCPUs (AMD EPYC)."]}